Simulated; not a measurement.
{"formula": "SrCaMg2In2", "space_group": "P-3m1", "property": "plasma frequency and Fermi velocity", "method": {"name": "r²SCAN", "program": "The DFT code and BoltzTraP2 26.3.1", "known_error": "In our tests on 28 metals, its plasma frequencies missed the measured ones by 13% in the median and were mostly too high, most of all in the magnets Fe and FeSn, at 1.7 and 2.6 times the measured."}, "notes": ["BoltzTraP2 interpolated the bands from 161 irreducible k-points. The sums over the Fermi surface are at 300 K, without spin–orbit coupling. The plasma frequency is Drude's, unscreened. All electrons are taken to have one mean free path λ, which isn't calculated. Correlations that make electrons heavier are left out."], "values": {"plasma_frequency_eV": 3.4, "rms_fermi_velocity_1e5_m_per_s": 5.51, "resistivity_times_mean_free_path_1e-16_ohm_m2": 25.0, "lowest_plasma_frequency_eV": 3.29, "highest_plasma_frequency_eV": 3.46, "resistivity_times_mean_free_path_along_best_axis_1e-16_ohm_m2": 25.0, "resistivity_times_mean_free_path_along_worst_axis_1e-16_ohm_m2": 25.0}, "structure": {"cell": {"a": 5.071, "c": 7.848}, "sites": [["Sr", "1a", 0, 0, 0], ["Ca", "1b", 0, 0, 0.5], ["Mg", "2d", "1/3", "2/3", 0.2961], ["In", "2d", "1/3", "2/3", 0.7206]], "relaxed_in": "r²SCAN", "starting_structure": "a calculated one from the Alexandria database"}, "ground_state": {"method": "r²SCAN", "program": "dft", "energy_above_hull_meV_per_atom": 17, "magnetic_order": "none"}, "notes_on_the_results": {"notes": ["The plasma frequency is 3.46 eV in the ab plane and 3.29 along c, with a root mean square of 3.40. On their own k-mesh, these sums have 0.43 states per eV and atom at the Fermi level."]}, "run_times": {"this_property": ["r²SCAN single point with band energies, 2 runs (6 atoms, 288 k-points): 11 s (bands at 54 k-points) and 18 s (bands at 161 k-points) on 4 vCPUs (AMD EPYC).", "r²SCAN single point with band energies (6 atoms, 288 k-points, bands at 320 k-points): 10 s on 16 vCPUs (AMD EPYC).", "BoltzTraP2, band interpolation and Boltzmann transport, 2 runs (6 atoms): 4 s (5 bands, 54 irreducible k-points) and 5 s (6 bands, 161 irreducible k-points) on 4 vCPUs (AMD EPYC).", "Together these used 5.2 vCPU-minutes."]}}